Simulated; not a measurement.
{"material": "amorphous Al₀.₈Si₀.₂O₁.₁₆N₀.₂₉ on GaN", "family": "amorphous insulators on GaN and silicon carbide", "design": {"channel": "GaN", "host": "Al", "guest": "Si", "share": 0.2, "nitrogen": 0.2}, "what": "one periodic stack of amorphous Al₀.₈Si₀.₂O₁.₁₆N₀.₂₉ and GaN(0001), with two interfaces", "formula": "Al44Ga120H18N138O70Si11", "method": "Quenched from the melt with the learned potential PET-MAD, and partly relaxed in r²SCAN with the channel's inner planes held. The barriers use this stack's line-up, HSE06 edges for the channel, and dielectric-dependent PBE0 edges for the vibrating glass. The channel is two mirrored halves, whose backs are capped with hydrogen and face each other across a gap.", "check_against_measurements": {"summary": "Barriers for holes were compared with 18 photoemission values from three groups, mostly of simple oxides on GaN. A change of insulator within one group's values was 0.63 eV off, against 1.03 eV for predicting no change, but among the metal oxides alone it was hardly better than predicting no change. Barriers for electrons failed the same check (1.6 eV off, no better than no change), and oxynitrides, the interface's own dipole and the other properties are unchecked.", "properties": {"barrier for holes": {"bar": "missed, with an error in a change of 0.63 eV, where 0.5 was allowed and predicting no change gives 1.03", "least_change_taken_as_resolved": "0.65 eV"}}, "failed": {"barrier for electrons": "an error in a change of 1.63 eV, against a bar of 0.50 and 1.60 for predicting no change"}}, "known_limit": "Against 12 measured cases on GaN and SiC, ten of this method's conduction edges were within about 0.8 eV, as often high as low. MgO's was about 3 eV too low, and that of an oxide of Al and Ti 1.5 eV too high. So a change in the barrier for electrons between insulators was no better than predicting none.", "caveats": ["By our own rule, a cell is partly crystallised if its cations' strongest Bragg peak is over half a perfect crystal's. Glassy ones have 0.15 to 0.4 of it, and some lie between.", "The hybrid's gaps of these glasses can miss those of real films by about 2 eV either way. Silica's is 9.9 eV against a measured 8.9 (Afanas'ev and Stesmans, 2000), and MgO's barriers on GaN are 2.3 eV for holes and 0.1 for electrons, against a measured 1.2 and 2.8 (Supardan and colleagues, 2019)."], "against_photoemission": "This very pair wasn't compared. In the check's Al₂O₃ on GaN, the insulator's conduction edge over the channel's valence edge is 0.13 eV above the median of 3 series of measurements (whose values span 0.8 eV), and the barrier for holes is within 0.1 eV of the median of 2 series of measurements (whose values span 0.8 eV). Nitrogen moves the valence edge, and this design may miss by another amount.", "quench_ps": 13.8, "partly_crystallised": false, "strongest_bragg_peak_of_the_cations": 0.26, "barriers_ev": {"electrons": 2.859, "holes": 0.454}, "r2scan_gap_at_one_k_point_ev": 1.262, "largest_force_left_ev_angstrom": 0.047, "structure_from_learned_potential": {"lattice_angstrom": [[9.567, 5.524, 0.0], [-9.567, 5.524, 0.0], [0.0, 0.0, 48.129]], "sites_fractional": [["Ga", 0.9931, 0.5027, 0.581], ["Ga", 0.1577, 0.8276, 0.5844], ["Ga", 0.0053, 0.0029, 0.5806], ["Ga", 0.166, 0.3331, 0.5794], ["Ga", 0.3361, 0.6646, 0.5855], ["Ga", 0.3352, 0.1675, 0.5821], ["Ga", 0.5006, 0.4932, 0.5801], ["Ga", 0.6712, 0.8363, 0.5809], ["Ga", 0.494, 0.9928, 0.5826], ["Ga", 0.6579, 0.3159, 0.5846], ["Ga", 0.8285, 0.6677, 0.5837], ["Ga", 0.8324, 0.1658, 0.5838], ["N", 0.1679, 0.664, 0.5701], ["N", 0.3268, 0.9958, 0.5711], ["N", 0.1718, 0.1694, 0.5679], ["N", 0.3356, 0.5008, 0.5697], ["N", 0.499, 0.8286, 0.5697], ["N", 0.4995, 0.3269, 0.5682], ["N", 0.6644, 0.6656, 0.5692], ["N", 0.8366, 0.0035, 0.569], ["N", 0.663, 0.1561, 0.5691], ["N", 0.8211, 0.4947, 0.5702], ["N", 0.996, 0.8294, 0.5689], ["N", 0.9983, 0.3357, 0.5698], ["Ga", 0.1676, 0.6666, 0.5294], ["Ga", 0.3322, 0.9993, 0.5295], ["Ga", 0.1678, 0.1667, 0.5279], ["Ga", 0.3341, 0.5015, 0.5288], ["Ga", 0.4994, 0.8324, 0.5291], ["Ga", 0.5003, 0.3319, 0.5283], ["Ga", 0.6674, 0.6668, 0.5286], ["Ga", 0.8338, 0.0012, 0.5286], ["Ga", 0.6663, 0.1656, 0.529], ["Ga", 0.8305, 0.4991, 0.5293], ["Ga", 0.9997, 0.8322, 0.5288], ["Ga", 0.9988, 0.3332, 0.5287], ["N", 0.0, 0.5, 0.5157], ["N", 0.1667, 0.8333, 0.5157], ["N", 0.0, 0.0, 0.5157], ["N", 0.1667, 0.3333, 0.5157], ["N", 0.3333, 0.6667, 0.5157], ["N", 0.3333, 0.1667, 0.5157], ["N", 0.5, 0.5, 0.5157], ["N", 0.6667, 0.8333, 0.5157], ["N", 0.5, 0.0, 0.5157], ["N", 0.6667, 0.3333, 0.5157], ["N", 0.8333, 0.6667, 0.5157], ["N", 0.8333, 0.1667, 0.5157], ["Ga", 0.0, 0.5, 0.475], ["Ga", 0.1667, 0.8333, 0.475], ["Ga", 0.0, 0.0, 0.475], ["Ga", 0.1667, 0.3333, 0.475], ["Ga", 0.3333, 0.6667, 0.475], ["Ga", 0.3333, 0.1667, 0.475], ["Ga", 0.5, 0.5, 0.475], ["Ga", 0.6667, 0.8333, 0.475], ["Ga", 0.5, 0.0, 0.475], ["Ga", 0.6667, 0.3333, 0.475], ["Ga", 0.8333, 0.6667, 0.475], ["Ga", 0.8333, 0.1667, 0.475], ["N", 0.1667, 0.6667, 0.4617], ["N", 0.3333, 1.0, 0.4617], ["N", 0.1667, 0.1667, 0.4617], ["N", 0.3333, 0.5, 0.4617], ["N", 0.5, 0.8333, 0.4617], ["N", 0.5, 0.3333, 0.4617], ["N", 0.6667, 0.6667, 0.4617], ["N", 0.8333, 1.0, 0.4617], ["N", 0.6667, 0.1667, 0.4617], ["N", 0.8333, 0.5, 0.4617], ["N", 0.0, 0.8333, 0.4617], ["N", 1.0, 0.3333, 0.4617], ["Ga", 0.1667, 0.6667, 0.4211], ["Ga", 0.3333, 1.0, 0.4211], ["Ga", 0.1667, 0.1667, 0.4211], ["Ga", 0.3333, 0.5, 0.4211], ["Ga", 0.5, 0.8333, 0.4211], ["Ga", 0.5, 0.3333, 0.4211], ["Ga", 0.6667, 0.6667, 0.4211], ["Ga", 0.8333, 1.0, 0.4211], ["Ga", 0.6667, 0.1667, 0.4211], ["Ga", 0.8333, 0.5, 0.4211], ["Ga", 0.0, 0.8333, 0.4211], ["Ga", 1.0, 0.3333, 0.4211], ["N", 0.0, 0.5, 0.4078], ["N", 0.1667, 0.8333, 0.4078], ["N", 0.0, 0.0, 0.4078], ["N", 0.1667, 0.3333, 0.4078], ["N", 0.3333, 0.6667, 0.4078], ["N", 0.3333, 0.1667, 0.4078], ["N", 0.5, 0.5, 0.4078], ["N", 0.6667, 0.8333, 0.4078], ["N", 0.5, 0.0, 0.4078], ["N", 0.6667, 0.3333, 0.4078], ["N", 0.8333, 0.6667, 0.4078], ["N", 0.8333, 0.1667, 0.4078], ["Ga", 0.0, 0.5, 0.3671], ["Ga", 0.1667, 0.8333, 0.3671], ["Ga", 0.0, 0.0, 0.3671], ["Ga", 0.1667, 0.3333, 0.3671], ["Ga", 0.3333, 0.6667, 0.3671], ["Ga", 0.3333, 0.1667, 0.3671], ["Ga", 0.5, 0.5, 0.3671], ["Ga", 0.6667, 0.8333, 0.3671], ["Ga", 0.5, 0.0, 0.3671], ["Ga", 0.6667, 0.3333, 0.3671], ["Ga", 0.8333, 0.6667, 0.3671], ["Ga", 0.8333, 0.1667, 0.3671], ["N", 0.1667, 0.6667, 0.3538], ["N", 0.3333, 1.0, 0.3538], ["N", 0.1667, 0.1667, 0.3538], ["N", 0.3333, 0.5, 0.3538], ["N", 0.5, 0.8333, 0.3538], ["N", 0.5, 0.3333, 0.3538], ["N", 0.6667, 0.6667, 0.3538], ["N", 0.8333, 1.0, 0.3538], ["N", 0.6667, 0.1667, 0.3538], ["N", 0.8333, 0.5, 0.3538], ["N", 0.0, 0.8333, 0.3538], ["N", 1.0, 0.3333, 0.3538], ["H", 0.3333, 1.0, 0.3326], ["H", 0.1667, 0.1667, 0.3326], ["H", 0.3333, 0.5, 0.3326], ["H", 0.5, 0.8333, 0.3326], ["H", 0.6667, 0.6667, 0.3326], ["H", 0.6667, 0.1667, 0.3326], ["H", 0.8333, 0.5, 0.3326], ["H", 0.0, 0.8333, 0.3326], ["H", 1.0, 0.3333, 0.3326], ["Ga", 0.0055, 0.5024, 0.002], ["Ga", 0.1712, 0.8328, 0.9992], ["Ga", 0.0121, 0.0012, 0.9989], ["Ga", 0.1753, 0.3381, 0.0012], ["Ga", 0.3411, 0.6721, 0.003], ["Ga", 0.3435, 0.172, 0.0004], ["Ga", 0.5096, 0.5061, 0.9994], ["Ga", 0.6841, 0.8401, 0.9975], ["Ga", 0.5031, 0.0019, 0.9982], ["Ga", 0.6747, 0.3378, 0.0033], ["Ga", 0.8383, 0.6685, 0.0009], ["Ga", 0.8464, 0.1642, 0.9979], ["N", 0.1725, 0.6682, 0.0145], ["N", 0.3399, 0.0026, 0.0132], ["N", 0.1751, 0.1704, 0.0135], ["N", 0.3425, 0.5054, 0.0137], ["N", 0.5128, 0.8411, 0.0117], ["N", 0.5076, 0.3391, 0.0143], ["N", 0.6728, 0.6698, 0.0135], ["N", 0.8456, 0.002, 0.014], ["N", 0.6741, 0.1661, 0.0108], ["N", 0.8393, 0.504, 0.0152], ["N", 0.0057, 0.8329, 0.0131], ["N", 0.0061, 0.3344, 0.013], ["Ga", 0.167, 0.6672, 0.0546], ["Ga", 0.3341, 0.0002, 0.0537], ["Ga", 0.1671, 0.1664, 0.0539], ["Ga", 0.3348, 0.5003, 0.0543], ["Ga", 0.5034, 0.8356, 0.0534], ["Ga", 0.5002, 0.3343, 0.0544], ["Ga", 0.6673, 0.6674, 0.0538], ["Ga", 0.8349, 0.9999, 0.0536], ["Ga", 0.6678, 0.1654, 0.0532], ["Ga", 0.8342, 0.5014, 0.055], ["Ga", 0.0007, 0.8337, 0.0537], ["Ga", 0.0002, 0.3325, 0.0538], ["N", 0.0, 0.5, 0.0673], ["N", 0.1667, 0.8333, 0.0673], ["N", 0.0, 0.0, 0.0673], ["N", 0.1667, 0.3333, 0.0673], ["N", 0.3333, 0.6667, 0.0673], ["N", 0.3333, 0.1667, 0.0673], ["N", 0.5, 0.5, 0.0673], ["N", 0.6667, 0.8333, 0.0673], ["N", 0.5, 0.0, 0.0673], ["N", 0.6667, 0.3333, 0.0673], ["N", 0.8333, 0.6667, 0.0673], ["N", 0.8333, 0.1667, 0.0673], ["Ga", 0.0, 0.5, 0.1079], ["Ga", 0.1667, 0.8333, 0.1079], ["Ga", 0.0, 0.0, 0.1079], ["Ga", 0.1667, 0.3333, 0.1079], ["Ga", 0.3333, 0.6667, 0.1079], ["Ga", 0.3333, 0.1667, 0.1079], ["Ga", 0.5, 0.5, 0.1079], ["Ga", 0.6667, 0.8333, 0.1079], ["Ga", 0.5, 0.0, 0.1079], ["Ga", 0.6667, 0.3333, 0.1079], ["Ga", 0.8333, 0.6667, 0.1079], ["Ga", 0.8333, 0.1667, 0.1079], ["N", 0.1667, 0.6667, 0.1212], ["N", 0.3333, 1.0, 0.1212], ["N", 0.1667, 0.1667, 0.1212], ["N", 0.3333, 0.5, 0.1212], ["N", 0.5, 0.8333, 0.1212], ["N", 0.5, 0.3333, 0.1212], ["N", 0.6667, 0.6667, 0.1212], ["N", 0.8333, 1.0, 0.1212], ["N", 0.6667, 0.1667, 0.1212], ["N", 0.8333, 0.5, 0.1212], ["N", 0.0, 0.8333, 0.1212], ["N", 1.0, 0.3333, 0.1212], ["Ga", 0.1667, 0.6667, 0.1619], ["Ga", 0.3333, 1.0, 0.1619], ["Ga", 0.1667, 0.1667, 0.1619], ["Ga", 0.3333, 0.5, 0.1619], ["Ga", 0.5, 0.8333, 0.1619], ["Ga", 0.5, 0.3333, 0.1619], ["Ga", 0.6667, 0.6667, 0.1619], ["Ga", 0.8333, 1.0, 0.1619], ["Ga", 0.6667, 0.1667, 0.1619], ["Ga", 0.8333, 0.5, 0.1619], ["Ga", 0.0, 0.8333, 0.1619], ["Ga", 1.0, 0.3333, 0.1619], ["N", 0.0, 0.5, 0.1752], ["N", 0.1667, 0.8333, 0.1752], ["N", 0.0, 0.0, 0.1752], ["N", 0.1667, 0.3333, 0.1752], ["N", 0.3333, 0.6667, 0.1752], ["N", 0.3333, 0.1667, 0.1752], ["N", 0.5, 0.5, 0.1752], ["N", 0.6667, 0.8333, 0.1752], ["N", 0.5, 0.0, 0.1752], ["N", 0.6667, 0.3333, 0.1752], ["N", 0.8333, 0.6667, 0.1752], ["N", 0.8333, 0.1667, 0.1752], ["Ga", 0.0, 0.5, 0.2159], ["Ga", 0.1667, 0.8333, 0.2159], ["Ga", 0.0, 0.0, 0.2159], ["Ga", 0.1667, 0.3333, 0.2159], ["Ga", 0.3333, 0.6667, 0.2159], ["Ga", 0.3333, 0.1667, 0.2159], ["Ga", 0.5, 0.5, 0.2159], ["Ga", 0.6667, 0.8333, 0.2159], ["Ga", 0.5, 0.0, 0.2159], ["Ga", 0.6667, 0.3333, 0.2159], ["Ga", 0.8333, 0.6667, 0.2159], ["Ga", 0.8333, 0.1667, 0.2159], ["N", 0.1667, 0.6667, 0.2292], ["N", 0.3333, 1.0, 0.2292], ["N", 0.1667, 0.1667, 0.2292], ["N", 0.3333, 0.5, 0.2292], ["N", 0.5, 0.8333, 0.2292], ["N", 0.5, 0.3333, 0.2292], ["N", 0.6667, 0.6667, 0.2292], ["N", 0.8333, 1.0, 0.2292], ["N", 0.6667, 0.1667, 0.2292], ["N", 0.8333, 0.5, 0.2292], ["N", 0.0, 0.8333, 0.2292], ["N", 1.0, 0.3333, 0.2292], ["H", 0.3333, 1.0, 0.2503], ["H", 0.1667, 0.1667, 0.2503], ["H", 0.3333, 0.5, 0.2503], ["H", 0.5, 0.8333, 0.2503], ["H", 0.6667, 0.6667, 0.2503], ["H", 0.6667, 0.1667, 0.2503], ["H", 0.8333, 0.5, 0.2503], ["H", 0.0, 0.8333, 0.2503], ["H", 1.0, 0.3333, 0.2503], ["O", 0.6617, 0.653, 0.9094], ["Al", 0.9704, 0.338, 0.6903], ["Al", 0.4901, 0.0514, 0.7389], ["Al", 0.0354, 0.9943, 0.6966], ["O", 0.3403, 0.4325, 0.85], ["O", 0.6765, 0.8869, 0.7156], ["O", 0.2975, 0.6672, 0.8626], ["Al", 0.3705, 0.7003, 0.7785], ["Al", 0.8961, 0.3511, 0.6389], ["O", 0.1388, 0.3829, 0.7058], ["O", 0.7453, 0.3736, 0.7816], ["O", 0.4051, 0.9681, 0.8263], ["O", 0.8191, 0.3395, 0.6718], ["O", 0.392, 0.903, 0.7184], ["Al", 0.1555, 0.308, 0.8432], ["Al", 0.3518, 0.5202, 0.948], ["Al", 0.3229, 0.9778, 0.6923], ["N", 0.0419, 0.0129, 0.9588], ["O", 0.4561, 0.9761, 0.956], ["Al", 0.4075, 0.0955, 0.9369], ["Si", 0.8386, 0.4963, 0.9514], ["O", 0.1304, 0.6759, 0.7225], ["Al", 0.5606, 0.0829, 0.6442], ["O", 0.2559, 0.196, 0.7595], ["O", 0.0608, 0.4099, 0.6559], ["O", 0.9185, 0.2535, 0.8955], ["N", 0.1817, 0.8218, 0.9609], ["O", 0.6812, 0.371, 0.9644], ["Al", 0.0898, 0.3995, 0.7403], ["Al", 0.4547, 0.3655, 0.8432], ["O", 0.2488, 0.0378, 0.8064], ["Al", 0.0796, 0.1165, 0.7443], ["Si", 0.9771, 0.6653, 0.635], ["Al", 0.4701, 0.5501, 0.6895], ["O", 0.8909, 0.0067, 0.9145], ["Al", 0.1963, 0.1913, 0.949], ["Al", 0.0017, 0.701, 0.7034], ["O", 0.9507, 0.6233, 0.6681], ["N", 0.8126, 0.5656, 0.7135], ["O", 0.9954, 0.2148, 0.751], ["O", 0.3421, 0.6791, 0.9633], ["O", 0.3961, 0.3837, 0.7068], ["O", 0.2568, 0.0242, 0.9165], ["O", 0.607, 0.6217, 0.7225], ["Al", 0.7671, 0.4608, 0.6821], ["N", 0.1731, 0.2808, 0.8067], ["O", 0.6652, 0.1216, 0.7399], ["Al", 0.2748, 0.2077, 0.7957], ["O", 0.8294, 0.1968, 0.6209], ["N", 0.5959, 0.2434, 0.6212], ["O", 0.8683, 0.1502, 0.6973], ["Al", 0.409, 0.6189, 0.8457], ["Si", 0.3506, 0.969, 0.7951], ["Al", 0.1931, 0.4528, 0.8005], ["Al", 0.2316, 0.3091, 0.6897], ["O", 0.535, 0.468, 0.6174], ["O", 0.3282, 0.5339, 0.9139], ["Al", 0.689, 0.6769, 0.9445], ["O", 0.1554, 0.9529, 0.8644], ["O", 0.9288, 0.3721, 0.7252], ["Al", 0.5876, 0.3184, 0.8827], ["O", 0.3161, 0.7855, 0.9163], ["Si", 0.5551, 0.7427, 0.728], ["O", 0.7703, 0.3771, 0.8701], ["Al", 0.3758, 0.2558, 0.73], ["O", 0.6982, 0.8425, 0.6198], ["O", 0.1443, 0.1714, 0.6644], ["O", 0.2163, 0.3542, 0.9628], ["N", 0.8406, 0.6981, 0.6257], ["O", 0.5746, 0.7023, 0.8596], ["O", 0.1004, 0.4399, 0.8335], ["Al", 0.233, 0.4796, 0.6414], ["O", 0.531, 0.2602, 0.9182], ["O", 0.6238, 0.9618, 0.6605], ["N", 0.6086, 0.4765, 0.8646], ["O", 0.5209, 0.7534, 0.7599], ["O", 0.9674, 0.4921, 0.9651], ["O", 0.8228, 0.6352, 0.9603], ["Al", 0.1368, 0.6721, 0.761], ["N", 0.3978, 0.1987, 0.8639], ["N", 0.1902, 0.5334, 0.7665], ["N", 0.0307, 0.0267, 0.6188], ["O", 0.4597, 0.3148, 0.8062], ["Al", 0.3084, 0.0327, 0.8434], ["O", 0.8293, 0.4656, 0.9193], ["O", 0.1744, 0.2036, 0.9133], ["Al", 0.8048, 0.5427, 0.8521], ["O", 0.8727, 0.132, 0.9616], ["Si", 0.8751, 0.9965, 0.9478], ["O", 0.458, 0.9381, 0.6208], ["Al", 0.1136, 0.5759, 0.8551], ["O", 0.0058, 0.6502, 0.8543], ["Al", 0.3028, 0.7334, 0.7052], ["Al", 0.5466, 0.7928, 0.6422], ["Al", 0.5678, 0.2962, 0.7796], ["Al", 0.8351, 0.1865, 0.7331], ["O", 0.1744, 0.1592, 0.712], ["Al", 0.9012, 0.3965, 0.8959], ["Al", 0.1024, 0.8948, 0.9372], ["O", 0.1793, 0.3251, 0.6185], ["Si", 0.3173, 0.8077, 0.9488], ["Al", 0.7541, 0.9778, 0.6861], ["N", 0.1344, 0.7852, 0.6228], ["N", 0.61, 0.4313, 0.6632], ["Si", 0.5133, 0.3209, 0.6361], ["O", 0.0802, 0.5271, 0.8906], ["N", 0.3464, 0.6637, 0.6266], ["O", 0.4659, 0.1039, 0.7745], ["N", 0.3651, 0.2, 0.9613], ["Al", 0.6581, 0.5894, 0.6424], ["O", 0.8794, 0.9291, 0.6717], ["O", 0.9633, 0.9554, 0.7304], ["Al", 0.0039, 0.1635, 0.8979], ["O", 0.4331, 0.0822, 0.6653], ["Si", 0.1643, 0.1747, 0.6317], ["O", 0.5876, 0.6768, 0.6615], ["O", 0.3992, 0.12, 0.7191], ["N", 0.4128, 0.6607, 0.7069], ["O", 0.0961, 0.1686, 0.8663], ["O", 0.9415, 0.5088, 0.6201], ["O", 0.1178, 0.8894, 0.6937], ["Al", 0.8733, 0.8883, 0.6355], ["Al", 0.2623, 0.6282, 0.8992], ["N", 0.5186, 0.5197, 0.9585], ["O", 0.7909, 0.5607, 0.8175], ["Si", 0.686, 0.5425, 0.7366], ["Si", 0.8247, 0.5425, 0.7865], ["O", 0.5523, 0.3724, 0.7463], ["O", 0.2813, 0.7977, 0.673], ["O", 0.331, 0.4475, 0.6644], ["O", 0.0016, 0.7913, 0.9109], ["Si", 0.6616, 0.6445, 0.8763], ["Al", 0.2259, 0.1182, 0.8866], ["Al", 0.0079, 0.7899, 0.8756], ["N", 0.2958, 0.8204, 0.777], ["Al", 0.2934, 0.7997, 0.6371], ["O", 0.3619, 0.6133, 0.8099], ["O", 0.9854, 0.6236, 0.7778], ["N", 0.7381, 0.8438, 0.9603], ["Al", 0.5249, 0.3582, 0.9489], ["O", 0.7463, 0.6051, 0.7667], ["O", 0.8271, 0.7142, 0.8657], ["O", 0.3324, 0.2093, 0.6238]]}, "structure_after_r2scan": {"lattice_angstrom": [[9.567, 5.524, 0.0], [-9.567, 5.524, 0.0], [0.0, 0.0, 48.129]], "sites_fractional": [["Ga", 0.9909, 0.5033, 0.5814], ["Ga", 0.1549, 0.8274, 0.5847], ["Ga", 0.0032, 0.0032, 0.5811], ["Ga", 0.1646, 0.334, 0.5796], ["Ga", 0.3342, 0.6653, 0.5858], ["Ga", 0.3332, 0.1681, 0.5825], ["Ga", 0.4995, 0.4938, 0.5803], ["Ga", 0.6689, 0.8373, 0.5815], ["Ga", 0.4917, 0.9937, 0.5831], ["Ga", 0.6552, 0.3154, 0.585], ["Ga", 0.8263, 0.6684, 0.5842], ["Ga", 0.8311, 0.1668, 0.5839], ["N", 0.1659, 0.6641, 0.5703], ["N", 0.3247, 0.9962, 0.5711], ["N", 0.1699, 0.17, 0.568], ["N", 0.3347, 0.5015, 0.5698], ["N", 0.4974, 0.8298, 0.57], ["N", 0.4978, 0.3273, 0.5683], ["N", 0.663, 0.6668, 0.5694], ["N", 0.8346, 0.0037, 0.5691], ["N", 0.6609, 0.1564, 0.5692], ["N", 0.8194, 0.4955, 0.5703], ["N", 0.9937, 0.8298, 0.5691], ["N", 0.9971, 0.3371, 0.5698], ["Ga", 0.1673, 0.6666, 0.5296], ["Ga", 0.3319, 0.9993, 0.5297], ["Ga", 0.1677, 0.1668, 0.5281], ["Ga", 0.3341, 0.5016, 0.529], ["Ga", 0.4994, 0.8327, 0.5293], ["Ga", 0.5002, 0.3319, 0.5285], ["Ga", 0.6674, 0.6671, 0.5288], ["Ga", 0.8335, 0.0012, 0.5289], ["Ga", 0.666, 0.1655, 0.5292], ["Ga", 0.8301, 0.4993, 0.5295], ["Ga", 0.9993, 0.8322, 0.529], ["Ga", 0.9987, 0.3337, 0.5289], ["N", 0.0, 0.5, 0.5157], ["N", 0.1667, 0.8333, 0.5157], ["N", 0.0, 0.0, 0.5157], ["N", 0.1667, 0.3333, 0.5157], ["N", 0.3333, 0.6667, 0.5157], ["N", 0.3333, 0.1667, 0.5157], ["N", 0.5, 0.5, 0.5157], ["N", 0.6667, 0.8333, 0.5157], ["N", 0.5, 0.0, 0.5157], ["N", 0.6667, 0.3333, 0.5157], ["N", 0.8333, 0.6667, 0.5157], ["N", 0.8333, 0.1667, 0.5157], ["Ga", 0.0, 0.5, 0.475], ["Ga", 0.1667, 0.8333, 0.475], ["Ga", 0.0, 0.0, 0.475], ["Ga", 0.1667, 0.3333, 0.475], ["Ga", 0.3333, 0.6667, 0.475], ["Ga", 0.3333, 0.1667, 0.475], ["Ga", 0.5, 0.5, 0.475], ["Ga", 0.6667, 0.8333, 0.475], ["Ga", 0.5, 0.0, 0.475], ["Ga", 0.6667, 0.3333, 0.475], ["Ga", 0.8333, 0.6667, 0.475], ["Ga", 0.8333, 0.1667, 0.475], ["N", 0.1667, 0.6667, 0.4617], ["N", 0.3333, 1.0, 0.4617], ["N", 0.1667, 0.1667, 0.4617], ["N", 0.3333, 0.5, 0.4617], ["N", 0.5, 0.8333, 0.4617], ["N", 0.5, 0.3333, 0.4617], ["N", 0.6667, 0.6667, 0.4617], ["N", 0.8333, 1.0, 0.4617], ["N", 0.6667, 0.1667, 0.4617], ["N", 0.8333, 0.5, 0.4617], ["N", 0.0, 0.8333, 0.4617], ["N", 1.0, 0.3333, 0.4617], ["Ga", 0.1667, 0.6667, 0.4211], ["Ga", 0.3333, 1.0, 0.4211], ["Ga", 0.1667, 0.1667, 0.4211], ["Ga", 0.3333, 0.5, 0.4211], ["Ga", 0.5, 0.8333, 0.4211], ["Ga", 0.5, 0.3333, 0.4211], ["Ga", 0.6667, 0.6667, 0.4211], ["Ga", 0.8333, 1.0, 0.4211], ["Ga", 0.6667, 0.1667, 0.4211], ["Ga", 0.8333, 0.5, 0.4211], ["Ga", 0.0, 0.8333, 0.4211], ["Ga", 1.0, 0.3333, 0.4211], ["N", 0.0, 0.5, 0.4078], ["N", 0.1667, 0.8333, 0.4078], ["N", 0.0, 0.0, 0.4078], ["N", 0.1667, 0.3333, 0.4078], ["N", 0.3333, 0.6667, 0.4078], ["N", 0.3333, 0.1667, 0.4078], ["N", 0.5, 0.5, 0.4078], ["N", 0.6667, 0.8333, 0.4078], ["N", 0.5, 0.0, 0.4078], ["N", 0.6667, 0.3333, 0.4078], ["N", 0.8333, 0.6667, 0.4078], ["N", 0.8333, 0.1667, 0.4078], ["Ga", 0.0, 0.5, 0.3671], ["Ga", 0.1667, 0.8333, 0.3671], ["Ga", 0.0, 0.0, 0.3671], ["Ga", 0.1667, 0.3333, 0.3671], ["Ga", 0.3333, 0.6667, 0.3671], ["Ga", 0.3333, 0.1667, 0.3671], ["Ga", 0.5, 0.5, 0.3671], ["Ga", 0.6667, 0.8333, 0.3671], ["Ga", 0.5, 0.0, 0.3671], ["Ga", 0.6667, 0.3333, 0.3671], ["Ga", 0.8333, 0.6667, 0.3671], ["Ga", 0.8333, 0.1667, 0.3671], ["N", 0.1667, 0.6667, 0.3538], ["N", 0.3333, 1.0, 0.3538], ["N", 0.1667, 0.1667, 0.3538], ["N", 0.3333, 0.5, 0.3538], ["N", 0.5, 0.8333, 0.3538], ["N", 0.5, 0.3333, 0.3538], ["N", 0.6667, 0.6667, 0.3538], ["N", 0.8333, 1.0, 0.3538], ["N", 0.6667, 0.1667, 0.3538], ["N", 0.8333, 0.5, 0.3538], ["N", 0.0, 0.8333, 0.3538], ["N", 1.0, 0.3333, 0.3538], ["H", 0.3333, 1.0, 0.3326], ["H", 0.1667, 0.1667, 0.3326], ["H", 0.3333, 0.5, 0.3326], ["H", 0.5, 0.8333, 0.3326], ["H", 0.6667, 0.6667, 0.3326], ["H", 0.6667, 0.1667, 0.3326], ["H", 0.8333, 0.5, 0.3326], ["H", 0.0, 0.8333, 0.3326], ["H", 1.0, 0.3333, 0.3326], ["Ga", 0.0009, 0.5014, 0.0016], ["Ga", 0.1662, 0.8319, 0.9992], ["Ga", 0.0072, 0.0001, 0.999], ["Ga", 0.1713, 0.3373, 0.0013], ["Ga", 0.3368, 0.6716, 0.0029], ["Ga", 0.3388, 0.171, 0.0004], ["Ga", 0.505, 0.5051, 0.9995], ["Ga", 0.68, 0.8392, 0.9978], ["Ga", 0.4982, 0.0005, 0.9979], ["Ga", 0.6703, 0.3369, 0.0032], ["Ga", 0.8339, 0.6674, 0.0009], ["Ga", 0.842, 0.1632, 0.998], ["N", 0.1683, 0.6671, 0.0143], ["N", 0.336, 0.0017, 0.0131], ["N", 0.1711, 0.1697, 0.0136], ["N", 0.3386, 0.5051, 0.0138], ["N", 0.5085, 0.8402, 0.0118], ["N", 0.5036, 0.3381, 0.0143], ["N", 0.6691, 0.6688, 0.0136], ["N", 0.8417, 0.0014, 0.0142], ["N", 0.6701, 0.1653, 0.0107], ["N", 0.8352, 0.5032, 0.0152], ["N", 0.0013, 0.8319, 0.0132], ["N", 0.0022, 0.3339, 0.0129], ["Ga", 0.1664, 0.667, 0.0544], ["Ga", 0.3339, 0.0002, 0.0535], ["Ga", 0.1667, 0.1663, 0.0538], ["Ga", 0.3344, 0.5004, 0.0543], ["Ga", 0.5029, 0.8356, 0.0533], ["Ga", 0.4997, 0.3342, 0.0543], ["Ga", 0.6669, 0.6672, 0.0537], ["Ga", 0.8346, 0.9998, 0.0537], ["Ga", 0.6672, 0.1652, 0.053], ["Ga", 0.8338, 0.5013, 0.0549], ["Ga", 0.0002, 0.8335, 0.0537], ["Ga", 0.9998, 0.3327, 0.0536], ["N", 0.0, 0.5, 0.0673], ["N", 0.1667, 0.8333, 0.0673], ["N", 0.0, 0.0, 0.0673], ["N", 0.1667, 0.3333, 0.0673], ["N", 0.3333, 0.6667, 0.0673], ["N", 0.3333, 0.1667, 0.0673], ["N", 0.5, 0.5, 0.0673], ["N", 0.6667, 0.8333, 0.0673], ["N", 0.5, 0.0, 0.0673], ["N", 0.6667, 0.3333, 0.0673], ["N", 0.8333, 0.6667, 0.0673], ["N", 0.8333, 0.1667, 0.0673], ["Ga", 0.0, 0.5, 0.1079], ["Ga", 0.1667, 0.8333, 0.1079], ["Ga", 0.0, 0.0, 0.1079], ["Ga", 0.1667, 0.3333, 0.1079], ["Ga", 0.3333, 0.6667, 0.1079], ["Ga", 0.3333, 0.1667, 0.1079], ["Ga", 0.5, 0.5, 0.1079], ["Ga", 0.6667, 0.8333, 0.1079], ["Ga", 0.5, 0.0, 0.1079], ["Ga", 0.6667, 0.3333, 0.1079], ["Ga", 0.8333, 0.6667, 0.1079], ["Ga", 0.8333, 0.1667, 0.1079], ["N", 0.1667, 0.6667, 0.1212], ["N", 0.3333, 1.0, 0.1212], ["N", 0.1667, 0.1667, 0.1212], ["N", 0.3333, 0.5, 0.1212], ["N", 0.5, 0.8333, 0.1212], ["N", 0.5, 0.3333, 0.1212], ["N", 0.6667, 0.6667, 0.1212], ["N", 0.8333, 1.0, 0.1212], ["N", 0.6667, 0.1667, 0.1212], ["N", 0.8333, 0.5, 0.1212], ["N", 0.0, 0.8333, 0.1212], ["N", 1.0, 0.3333, 0.1212], ["Ga", 0.1667, 0.6667, 0.1619], ["Ga", 0.3333, 1.0, 0.1619], ["Ga", 0.1667, 0.1667, 0.1619], ["Ga", 0.3333, 0.5, 0.1619], ["Ga", 0.5, 0.8333, 0.1619], ["Ga", 0.5, 0.3333, 0.1619], ["Ga", 0.6667, 0.6667, 0.1619], ["Ga", 0.8333, 1.0, 0.1619], ["Ga", 0.6667, 0.1667, 0.1619], ["Ga", 0.8333, 0.5, 0.1619], ["Ga", 0.0, 0.8333, 0.1619], ["Ga", 1.0, 0.3333, 0.1619], ["N", 0.0, 0.5, 0.1752], ["N", 0.1667, 0.8333, 0.1752], ["N", 0.0, 0.0, 0.1752], ["N", 0.1667, 0.3333, 0.1752], ["N", 0.3333, 0.6667, 0.1752], ["N", 0.3333, 0.1667, 0.1752], ["N", 0.5, 0.5, 0.1752], ["N", 0.6667, 0.8333, 0.1752], ["N", 0.5, 0.0, 0.1752], ["N", 0.6667, 0.3333, 0.1752], ["N", 0.8333, 0.6667, 0.1752], ["N", 0.8333, 0.1667, 0.1752], ["Ga", 0.0, 0.5, 0.2159], ["Ga", 0.1667, 0.8333, 0.2159], ["Ga", 0.0, 0.0, 0.2159], ["Ga", 0.1667, 0.3333, 0.2159], ["Ga", 0.3333, 0.6667, 0.2159], ["Ga", 0.3333, 0.1667, 0.2159], ["Ga", 0.5, 0.5, 0.2159], ["Ga", 0.6667, 0.8333, 0.2159], ["Ga", 0.5, 0.0, 0.2159], ["Ga", 0.6667, 0.3333, 0.2159], ["Ga", 0.8333, 0.6667, 0.2159], ["Ga", 0.8333, 0.1667, 0.2159], ["N", 0.1667, 0.6667, 0.2292], ["N", 0.3333, 1.0, 0.2292], ["N", 0.1667, 0.1667, 0.2292], ["N", 0.3333, 0.5, 0.2292], ["N", 0.5, 0.8333, 0.2292], ["N", 0.5, 0.3333, 0.2292], ["N", 0.6667, 0.6667, 0.2292], ["N", 0.8333, 1.0, 0.2292], ["N", 0.6667, 0.1667, 0.2292], ["N", 0.8333, 0.5, 0.2292], ["N", 0.0, 0.8333, 0.2292], ["N", 1.0, 0.3333, 0.2292], ["H", 0.3333, 1.0, 0.2503], ["H", 0.1667, 0.1667, 0.2503], ["H", 0.3333, 0.5, 0.2503], ["H", 0.5, 0.8333, 0.2503], ["H", 0.6667, 0.6667, 0.2503], ["H", 0.6667, 0.1667, 0.2503], ["H", 0.8333, 0.5, 0.2503], ["H", 0.0, 0.8333, 0.2503], ["H", 1.0, 0.3333, 0.2503], ["O", 0.6463, 0.6479, 0.9098], ["Al", 0.9612, 0.3398, 0.6906], ["Al", 0.4765, 0.0525, 0.7393], ["Al", 0.0232, 0.9906, 0.6984], ["O", 0.3236, 0.4314, 0.8507], ["O", 0.6701, 0.8885, 0.7162], ["O", 0.2808, 0.6645, 0.8629], ["Al", 0.3595, 0.7012, 0.7788], ["Al", 0.8901, 0.3512, 0.6391], ["O", 0.1289, 0.3864, 0.7061], ["O", 0.7322, 0.3745, 0.7827], ["O", 0.3904, 0.9671, 0.8268], ["O", 0.8122, 0.3409, 0.6718], ["O", 0.3814, 0.905, 0.7185], ["Al", 0.139, 0.3057, 0.8431], ["Al", 0.3432, 0.5185, 0.9478], ["Al", 0.3124, 0.9785, 0.6926], ["N", 0.0336, 0.0107, 0.959], ["O", 0.4453, 0.9738, 0.9559], ["Al", 0.3964, 0.0932, 0.9364], ["Si", 0.8296, 0.4951, 0.9513], ["O", 0.1204, 0.6766, 0.7228], ["Al", 0.5501, 0.0808, 0.6448], ["O", 0.2437, 0.1963, 0.7597], ["O", 0.0541, 0.4101, 0.6561], ["O", 0.9013, 0.2487, 0.897], ["N", 0.1716, 0.8187, 0.9609], ["O", 0.6726, 0.37, 0.9644], ["Al", 0.0776, 0.4006, 0.7407], ["Al", 0.4372, 0.3638, 0.8434], ["O", 0.235, 0.0377, 0.8065], ["Al", 0.066, 0.1165, 0.7452], ["Si", 0.9713, 0.6654, 0.6354], ["Al", 0.4601, 0.5515, 0.6905], ["O", 0.88, 0.0036, 0.9147], ["Al", 0.1872, 0.1892, 0.9489], ["Al", 0.9918, 0.7007, 0.704], ["O", 0.9447, 0.6236, 0.6685], ["N", 0.8031, 0.5679, 0.7137], ["O", 0.9815, 0.2152, 0.7513], ["O", 0.3343, 0.6778, 0.9633], ["O", 0.384, 0.3839, 0.7075], ["O", 0.2445, 0.0226, 0.9166], ["O", 0.5955, 0.6215, 0.7228], ["Al", 0.7601, 0.4614, 0.6827], ["N", 0.1592, 0.2804, 0.8068], ["O", 0.6519, 0.1233, 0.7399], ["Al", 0.2608, 0.2076, 0.7958], ["O", 0.8291, 0.1994, 0.6207], ["N", 0.5896, 0.2408, 0.6214], ["O", 0.858, 0.152, 0.6976], ["Al", 0.3934, 0.6175, 0.846], ["Si", 0.3373, 0.9688, 0.7953], ["Al", 0.1801, 0.4525, 0.8006], ["Al", 0.2205, 0.3102, 0.6902], ["O", 0.5321, 0.4688, 0.6175], ["O", 0.3141, 0.5299, 0.914], ["Al", 0.6802, 0.6756, 0.9444], ["O", 0.1396, 0.9508, 0.8647], ["O", 0.9168, 0.3731, 0.7253], ["Al", 0.5704, 0.3133, 0.882], ["O", 0.3034, 0.7812, 0.9162], ["Si", 0.5459, 0.7448, 0.7284], ["O", 0.7538, 0.3729, 0.8702], ["Al", 0.3648, 0.2573, 0.7307], ["O", 0.6937, 0.8443, 0.6203], ["O", 0.1427, 0.1767, 0.6643], ["O", 0.2091, 0.3528, 0.963], ["N", 0.8353, 0.6991, 0.6262], ["O", 0.5582, 0.7006, 0.8604], ["O", 0.0846, 0.438, 0.8336], ["Al", 0.2266, 0.48, 0.6418], ["O", 0.5195, 0.2581, 0.9179], ["O", 0.6164, 0.9627, 0.6608], ["N", 0.5925, 0.4736, 0.8648], ["O", 0.5106, 0.7538, 0.7604], ["O", 0.9576, 0.4891, 0.965], ["O", 0.8146, 0.6338, 0.9607], ["Al", 0.1248, 0.6722, 0.7615], ["N", 0.382, 0.1969, 0.8641], ["N", 0.1794, 0.5344, 0.7667], ["N", 0.0257, 0.0281, 0.6192], ["O", 0.4456, 0.3149, 0.8065], ["Al", 0.2925, 0.0309, 0.8435], ["O", 0.8177, 0.4649, 0.9193], ["O", 0.161, 0.2016, 0.9136], ["Al", 0.7889, 0.5406, 0.8526], ["O", 0.8663, 0.1302, 0.9619], ["Si", 0.867, 0.9943, 0.9479], ["O", 0.45, 0.9381, 0.621], ["Al", 0.0973, 0.5727, 0.8554], ["O", 0.9892, 0.6464, 0.8555], ["Al", 0.293, 0.7351, 0.7057], ["Al", 0.5415, 0.7924, 0.6429], ["Al", 0.5549, 0.2972, 0.7802], ["Al", 0.8221, 0.188, 0.7333], ["O", 0.1559, 0.1596, 0.7124], ["Al", 0.8849, 0.392, 0.8957], ["Al", 0.0921, 0.8916, 0.937], ["O", 0.1754, 0.3273, 0.6185], ["Si", 0.3075, 0.8051, 0.9486], ["Al", 0.746, 0.9796, 0.6866], ["N", 0.1285, 0.7843, 0.623], ["N", 0.6034, 0.4293, 0.6635], ["Si", 0.5089, 0.3207, 0.6364], ["O", 0.065, 0.5212, 0.8908], ["N", 0.3422, 0.6644, 0.6269], ["O", 0.4532, 0.105, 0.775], ["N", 0.3568, 0.1985, 0.9613], ["Al", 0.6518, 0.5888, 0.6432], ["O", 0.8729, 0.9322, 0.6725], ["O", 0.9544, 0.9513, 0.7323], ["Al", 0.9898, 0.1616, 0.8981], ["O", 0.4235, 0.0831, 0.6655], ["Si", 0.1602, 0.1769, 0.6318], ["O", 0.581, 0.6758, 0.662], ["O", 0.3852, 0.1205, 0.7193], ["N", 0.4052, 0.665, 0.707], ["O", 0.081, 0.1676, 0.8666], ["O", 0.9365, 0.5094, 0.6203], ["O", 0.1071, 0.8888, 0.6941], ["Al", 0.8688, 0.8905, 0.6363], ["Al", 0.2468, 0.6229, 0.8993], ["N", 0.51, 0.5182, 0.9587], ["O", 0.78, 0.5645, 0.8181], ["Si", 0.6759, 0.5435, 0.7369], ["Si", 0.8123, 0.544, 0.7871], ["O", 0.5417, 0.3737, 0.7467], ["O", 0.2731, 0.7989, 0.6732], ["O", 0.324, 0.4501, 0.6651], ["O", 0.9873, 0.7888, 0.9112], ["Si", 0.6451, 0.6412, 0.8766], ["Al", 0.2105, 0.1165, 0.8864], ["Al", 0.9915, 0.7877, 0.8758], ["N", 0.2841, 0.8208, 0.7773], ["Al", 0.287, 0.7988, 0.6375], ["O", 0.3489, 0.6129, 0.8102], ["O", 0.9726, 0.6237, 0.778], ["N", 0.7305, 0.842, 0.9606], ["Al", 0.5165, 0.3569, 0.9486], ["O", 0.7336, 0.6059, 0.7672], ["O", 0.8108, 0.7122, 0.8663], ["O", 0.3278, 0.2109, 0.6236]]}, "definitions": "The barrier for holes is the channel's valence edge less the insulator's, and that for electrons is the insulator's conduction edge less the channel's. By our own rule, the glass's valence edge passes over one filled level for every 20 anions, which in oxides usually puts it 0.2 to 0.7 eV under the highest, and with nitrogen can put it further. Its conduction edge passes over up to as many empty levels that are spread over fewer than ten atoms.", "run_times": ["r²SCAN and HSE06 on the channel's crystal (4 atoms): 11 s on 16 vCPUs (Intel Xeon).", "melt, quench and vibrations of the glass with PET-MAD, 6 runs (125 atoms): 2,082 to 2,630 s each on 4 vCPUs (AMD EPYC).", "r²SCAN relaxation of the glass in the DFT code, 6 runs (125 atoms): 127 to 784 s each on 16 vCPUs (Intel Xeon).", "levels of the glass in the DFT code, once with HSE06 and twice with dielectric-dependent PBE0, 6 runs (125 atoms): 215 to 430 s each on 16 vCPUs (Intel Xeon).", "melt and quench of the insulator on the channel with PET-MAD, 10 runs (311 atoms): 1,290 to 1,848 s each on 16 vCPUs (AMD EPYC).", "r²SCAN relaxation of the stack in the DFT code, 10 runs (401 atoms): 410 to 2,162 s each on 16 vCPUs (AMD EPYC, Intel Xeon)."]}